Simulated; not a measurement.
{"formula": "SnF4", "space_group": "I4_1/amd", "property": "surface energy and band edges", "of": {"face": "(1 1 2)", "termination": "F, with F at 0.65 Å and Sn at 1.08 Å beneath it as cut"}, "method": {"name": "r²SCAN on a slab, with HSE06 for the band edges that are marked so", "program": "dft", "known_error": "In our tests on ten faces, ionisation energies were on average 0.4 eV off in HSE06 and 0.8 in r²SCAN, and up to 1.1 and 1.7 too low (MgO), and seven faces' affinities 0.3 and 0.4 eV off on average, and up to 0.9 and 1.2; the surface energy is untested."}, "notes": ["The band edges are the crystal's own, and leave out the face's states in the gap.", "The cut breaks 8.3 Sn–F (2.21 Å) bonds per nm², for the two new faces together.", "The slab is bare and stoichiometric. A learned potential (PET-OMat) chose its cut and starting positions, from which r²SCAN relaxed it, with its middle held. A reconstruction may have been missed.", "The values leave out spin–orbit coupling.", "The remaining notes are on the crystal's structure and ground state.", "The gap of a halide in r²SCAN is typically 25 to 35% too narrow, by our tests."], "structure": {"origin_choice": 2, "cell": {"a": 6.36, "c": 5.83}, "sites": [["Sn", "4a", 0, 0.75, 0.125], ["F", "16h", 0, 0.0574, 0.1915]], "relaxed_in": "r²SCAN", "starting_structure": "a calculated one from the Open Quantum Materials Database", "slab": {"atoms": 80, "thickness_A": 19.6, "surface_cell": {"a": 5.36, "b": 8.99, "gamma": 90.0}}}, "values": {"surface_energy_J_per_m2": 0.19, "ionisation_energy_eV": 10.94, "electron_affinity_eV": 6.56, "ionisation_energy_hse06_eV": 12.07, "electron_affinity_hse06_eV": 6.34, "gap_at_face_eV": 4.24, "filled_surface_states_above_valence_top_eV": 0.14, "tensile_surface_stress_averaged_over_directions_N_per_m": 0.4, "outer_atoms_move_out_from_slab_middle_A": {"F": -0.04}}, "ground_state": {"method": "r²SCAN", "program": "dft", "energy_above_hull_meV_per_atom": 7, "magnetic_order": "none"}, "notes_on_the_results": {"notes": ["The remaining notes are on the crystal's structure and ground state.", "The crystal lies 7 meV per atom above another structure of this formula, a measured one (COD 1528582) in space group I4/mmm."]}, "run_times": {"this_property": ["The learned potential PET-OMat, first guess at the structure, which DFT may not use (10 atoms): 9 s on 4 vCPUs (AMD EPYC).", "The learned potential PET-OMat, screening and relaxations of candidate slabs, 3 runs (at most 128 atoms): from 73 s (1 face) to 6.7 min (13 faces) on 16 vCPUs (AMD EPYC), summing to 10 min.", "r²SCAN relaxation in a fixed cell, 6 runs (cell with vacuum): from 9 s (40 atoms, 9 k-points, 6 steps) to 27 s (80 atoms, 6 k-points, 7 steps) on 16 vCPUs, summing to 1.9 min.", "r²SCAN single point, 8 runs: from 4 s (10 atoms, 128 k-points) to 48 s (50 atoms, 6 k-points, cell with vacuum) on 4 vCPUs, summing to 2.9 min.", "r²SCAN single point, 4 runs (cell with vacuum): from 11 s (50 atoms, 12 k-points) to 18 s (80 atoms, 12 k-points) on 16 vCPUs, summing to 59 s.", "r²SCAN single point with band energies, 3 runs (cell with vacuum): from 20 s (50 atoms, 16 k-points, bands at 24 k-points) to 42 s (80 atoms, 12 k-points, bands at 22 k-points) on 16 vCPUs, summing to 98 s.", "r²SCAN single point with band energies, 2 runs (10 atoms, bands at 1 k-point): 3 s (45 k-points) and 3 s (4×4×4 k-mesh) on 4 vCPUs (AMD EPYC).", "HSE06 single point with band energies (10 atoms, 45 k-points, bands at 2 k-points): 6 s on 16 vCPUs (AMD EPYC).", "HSE06 single point, 3 runs (cell with vacuum): from 38 s (40 atoms, 6 k-points) to 57 s (50 atoms, 6 k-points) on 16 vCPUs, summing to 2.2 min.", "Together these used 4.8 vCPU-hours.", "These runs were for 3 cuts of its faces together."]}}